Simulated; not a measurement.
{"formula": "Rb2BaP4O12", "space_group": "I-4", "property": "relaxed structure and formation energy", "method": {"name": "r²SCAN", "program": "dft", "known_error": "On oxides and halides in our tests, it missed measured formation enthalpies by 0.07 eV per atom and volumes by 1% on average. Its competing phases and elements may have used any of our builds. Put on one zero, their energies agreed within 0.13 meV per atom in nine of ten, but about one magnetic run in fifty ended in another state."}, "notes": ["A learned potential took the relaxation's first steps, and DFT finished it. No distortion of lower symmetry was looked for, except any that an order of spins or orbitals brings, so the crystal may be unstable against one.", "The hull is built from a list of measured and predicted phases of these elements, in the same method. Most of those were relaxed by a learned potential and then loosely by DFT, which in a few left the potential's cell as it was.", "A label such as O1 counts that element's sites, in the structure's order.", "The formation energy is relative to bcc Rb, bcc Ba, black P (measured enthalpies usually start from red P or else from white P, which lies higher) and O₂ molecules.", "Our list of phases has no other structure of this formula, so none was compared.", "The gap in r²SCAN is typically 20 to 30% too narrow, by our tests."], "values": {"formation_energy_eV_per_atom": -2.59, "energy_above_hull_meV_per_atom": 0, "cohesive_energy_eV_per_atom": 5.28, "band_gap_eV": 6.36, "gap_is_direct": true, "least_direct_gap_eV": 6.36, "density_g_per_cm3": 3.26, "volume_Å3_per_atom": 16.73, "magnetic_order": "none", "dimensions_of_bonding": 3, "is_polar": false, "nearest_neighbours_Å": {"P–O": 1.48, "Ba–O": 2.67, "Rb–O": 2.94}, "neighbours": {"Rb": "10 O at 2.94 to 3.49 Å", "Ba": "8 O (4 at 2.67 and 4 at 2.82 Å) [BaO₈ triangular dodecahedron]", "P": "4 O (1 at 1.48, 1 at 1.49 and 2 at 1.62 Å)", "O1": "2 P at 1.62 Å (131° apart) and 1 Rb at 3.23 Å", "O2": "1 P at 1.48 Å, 1 Ba at 2.82 Å and 2 Rb at 2.94 and 3.49 Å", "O3": "1 P at 1.49 Å, 1 Ba at 2.67 Å and 2 Rb at 3.00 and 3.12 Å"}, "shortest_distances_of_other_pairs_Å": {"Rb–Rb": 3.71, "Rb–P": 3.76, "Rb–Ba": 3.94}, "lowest_mixture_of_other_formulas": [{"formula": "RbPO3", "space_group": "P2_1/c", "share_of_atoms": 0.526, "formation_energy_eV_per_atom": -2.446, "structure_is_from": "the Materials Project"}, {"formula": "BaP2O6", "space_group": "P2_1/c", "share_of_atoms": 0.474, "formation_energy_eV_per_atom": -2.737, "structure_is_from": "the Materials Project"}], "energy_above_that_mixture_meV_per_atom": -6}, "structure": {"cell": {"a": 7.71, "c": 10.694}, "sites": [["Rb", "4e", 0, 0, 0.1735], ["Ba", "2c", 0, 0.5, 0.25], ["P", "8g", 0.1554, 0.2131, 0.5305], ["O", "8g", 0.0494, 0.8088, 0.5604], ["O", "8g", 0.1286, 0.6892, 0.0445], ["O", "8g", 0.189, 0.7578, 0.3463]], "relaxed_in": "r²SCAN", "before_relaxation": {"source": "a guess, made by putting other elements into another crystal's structure, and relaxing or resizing it with learned potentials", "space_group": "I-4", "cell": {"a": 7.719, "c": 10.644}, "sites": [["Rb", "4e", 0, 0, 0.1729], ["Ba", "2c", 0, 0.5, 0.25], ["P", "8g", 0.1553, 0.2129, 0.5299], ["O", "8g", 0.0491, 0.8093, 0.5613], ["O", "8g", 0.129, 0.6883, 0.0457], ["O", "8g", 0.1895, 0.7567, 0.3467]]}}, "notes_on_the_results": {"notes": ["Through its 8 O, Ba shares corners with 8 P. Through its 4 O, P shares corners with 2 Ba and 2 P (P–O–P 131°). That count leaves out Rb.", "The relaxed crystal is itself among the listed phases, one built by analogy with a form of Rb₂SrP₄O₁₂.", "No moments survive from a start with parallel spins.", "The band gap is direct, at Γ. The valence bands are as high at a point near k = (0.33, 0, 0), to within 0.01 eV. Here k is in the reciprocal axes of the conventional cell."]}, "run_times": {"relaxation_and_ground_state": ["The learned potential PET-MAD, first guess at the structure, which DFT may not use (19 atoms): 18 s on 4 vCPUs (AMD EPYC).", "r²SCAN single point, 2 runs (19 atoms): 23 s (3×3×3 k-mesh, spin-polarised) and 30 s (5×5×5 k-mesh) on 4 vCPUs (Intel Xeon).", "r²SCAN relaxation (19 atoms, 3×3×3 k-mesh, 6 steps): 22 s on 4 vCPUs (Intel Xeon).", "r²SCAN single point with band energies (19 atoms, 3×3×3 k-mesh, bands at 45 k-points): 12 s on 16 vCPUs (Intel Xeon).", "r²SCAN single point with band energies (19 atoms, 3×3×3 k-mesh, bands at 21 k-points): 31 s on 4 vCPUs (Intel Xeon).", "Together these used 11 vCPU-minutes."]}}